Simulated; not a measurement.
{"formula": "Ba2CaSb2", "space_group": "Ibam", "property": "relaxed structure and formation energy", "method": {"name": "r²SCAN+rVV10", "program": "dft"}, "notes": ["A learned potential took the relaxation's first steps, and DFT finished it. No distortion of lower symmetry was looked for, except any that an order of spins or orbitals brings, so the crystal may be unstable against one.", "The values with spin–orbit coupling rest on a further run, with no atom moved. All the others leave it out.", "The hull is built from a list of measured and predicted phases of these elements, in the same method. Most of those were relaxed by a learned potential and then loosely by DFT, which in a few left the potential's cell as it was.", "The formation energy is relative to bcc Ba, fcc Ca and rhombohedral Sb.", "Without spin–orbit coupling, a narrow gap in r²SCAN+rVV10 of a compound of Sb, Te, Hg or Tl can be too wide as well as too narrow."], "caution": "Some of these results are doubtful; see the notes after them.", "structure": {"cell": {"a": 8.296, "b": 13.896, "c": 7.213}, "sites": [["Ba", "8j", 0.1546, 0.3558, 0], ["Ca", "4a", 0, 0, 0.25], ["Sb", "8j", 0.2383, 0.112, 0]], "relaxed_in": "r²SCAN+rVV10", "before_relaxation": {"source": "a calculated one from the Open Quantum Materials Database", "space_group": "Ibam", "cell": {"a": 8.419, "b": 13.951, "c": 7.262}, "sites": [["Ba", "8j", 0.1541, 0.3555, 0], ["Ca", "4a", 0, 0, 0.25], ["Sb", "8j", 0.2399, 0.1111, 0]]}}, "values": {"formation_energy_eV_per_atom": -1.26, "energy_above_hull_meV_per_atom": 30, "cohesive_energy_eV_per_atom": 3.71, "band_gap_eV": 0.9, "gap_is_direct": true, "least_direct_gap_eV": 0.9, "density_g_per_cm3": 4.46, "volume_Å3_per_atom": 41.58, "magnetic_order": "none", "formation_energy_with_spin_orbit_eV_per_atom": -1.262, "band_gap_with_spin_orbit_eV": 0.84, "least_direct_gap_with_spin_orbit_eV": 0.84, "dimensions_of_bonding": 3, "is_polar": false, "nearest_neighbours_Å": {"Ca–Sb": 3.1, "Ba–Sb": 3.46}, "neighbours": {"Ba": "5 Sb at 3.46 to 3.74 Å, 2 Ca at 3.93 Å and 2 Ba at 4.43 Å", "Ca": "4 Sb at 3.10 Å, 2 Ca at 3.61 Å and 4 Ba at 3.93 Å", "Sb": "2 Ca at 3.10 Å (71° apart) and 5 Ba at 3.46 to 3.74 Å"}, "lowest_mixture_of_other_formulas": [{"formula": "Ba3Sb2", "space_group": "Pnma", "share_of_atoms": 0.5, "formation_energy_eV_per_atom": -1.299, "structure_is_from": "our own calculations"}, {"formula": "BaCa2Sb2", "space_group": "P-3m1", "share_of_atoms": 0.5, "formation_energy_eV_per_atom": -1.281, "structure_is_by_analogy": true}], "energy_above_that_mixture_meV_per_atom": 30}, "notes_on_the_results": {"notes": ["Another structure of this formula, one from Alexandria in space group P2_1/c, lies 16 meV per atom below the crystal. That structure has a formation energy of −1.276 eV per atom and 41.3 Å³ per atom, and is listed with 20 atoms in its primitive cell. On its own mesh of k-points, that structure's gap is 1.6 eV in r²SCAN+rVV10.", "No moments survive from a start with parallel spins.", "The band gap is direct, at the zone-boundary point k = (0, 1, 0). Here k is in the reciprocal axes of the conventional cell."], "on_the_method": {"known_error": "On compounds with a large volume per atom in our tests, it missed measured formation enthalpies by 0.06 eV per atom and volumes by 1.7% on average. Its competing phases and elements may have used any of our builds. Put on one zero, their energies agreed within 0.13 meV per atom in nine of ten, but about one magnetic run in fifty ended in another state."}}, "run_times": {"relaxation_and_ground_state": ["The learned potential PET-MAD, first guess at the structure, which DFT may not use (10 atoms): 11 s on 4 vCPUs (AMD EPYC).", "r²SCAN+rVV10 single point, 2 runs (10 atoms): 8 s (16 k-points) and 19 s (32 k-points, spin-polarised) on 4 vCPUs (AMD EPYC).", "r²SCAN+rVV10 relaxation, 2 runs (10 atoms): 9 s (5×5×5 k-mesh, 2 steps) and 11 s (48 k-points, 6 steps) on 16 vCPUs (AMD EPYC).", "r²SCAN+rVV10 single point with band energies (10 atoms, 32 k-points, bands at 59 k-points): 10 s on 16 vCPUs (AMD EPYC).", "r²SCAN+rVV10 single point with band energies (10 atoms, 32 k-points, bands at 12 k-points): 14 s on 4 vCPUs (AMD EPYC).", "r²SCAN+rVV10+SOC single point with band energies (10 atoms, 16 k-points, bands at 9 k-points): 9 s on 16 vCPUs (AMD EPYC).", "Together these used 14 vCPU-minutes."]}}